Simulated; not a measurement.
{"formula": "C10H12N2O10S2Zn", "space_group": "P2_1/c", "property": "Bader charges", "method": {"name": "r²SCAN+rVV10, with Bader's analysis of the density", "program": "our DFT code", "known_error": "In our tests on over 100 crystals, our DFT code's and VASP's mean charges of an element differed by 0.01 e in the median, and by about 0.3 e at most, in perchlorates, where our DFT code's match a calculation with all the electrons."}, "notes": ["Sites are numbered by element in the order of the structure's list, and are given only where an element's atoms differ by 0.05 e or more.", "A Bader charge is not an oxidation state: in a salt it's usually smaller, and in an alloy it also counts how the atoms share the space.", "Our own script averages the atoms' charges, and gives any maximum of the density on a bond between two like atoms of a non-metal or metalloid to those atoms.", "The remaining notes are on the crystal's structure and ground state.", "In a crystal of molecules, the gap in r²SCAN+rVV10 was typically 35 to 45% narrower than by G₀W₀ in our tests."], "values": {"mean_charges_e": {"N": -1.38, "H": 0.37, "Zn": 1.45, "C": 0.34, "O": -1.34, "S": 3.43}, "charges_of_unlike_sites_e": {"H1": 0.18, "H2": 0.15, "H3": 0.62, "H4": 0.11, "H5": 0.64, "H6": 0.54, "C1": -0.16, "C2": 0.51, "C3": 0.44, "C4": 0.88, "C5": 0.02, "O1": -1.4, "O2": -1.4, "O3": -1.25, "O4": -1.41, "O5": -1.25}, "mean_basin_volumes_Å3": {"N": 14.9, "H": 3.8, "Zn": 8.7, "C": 9.6, "O": 16.5, "S": 5.0}}, "structure": {"cell": {"a": 4.82, "b": 20.76, "c": 7.235, "beta": 97.5}, "sites": [["N", "4e", 0.4799, 0.1869, 0.4896], ["H", "4e", 0.1955, 0.7351, 0.855], ["H", "4e", 0.1534, 0.1355, 0.3446], ["H", "4e", 0.2439, 0.5877, 0.3325], ["H", "4e", 0.2723, 0.0349, 0.5237], ["H", "4e", 0.398, 0.5226, 0.2969], ["H", "4e", 0.4072, 0.2291, 0.4276], ["Zn", "2a", 0, 0, 0], ["C", "4e", 0.223, 0.6359, 0.7691], ["C", "4e", 0.3015, 0.6891, 0.8754], ["C", "4e", 0.3281, 0.1324, 0.4545], ["C", "4e", 0.3747, 0.5766, 0.799], ["C", "4e", 0.3972, 0.0778, 0.5539], ["O", "4e", 0.1141, 0.665, 0.4211], ["O", "4e", 0.1961, 0.0882, 0.9567], ["O", "4e", 0.212, 0.5428, 0.296], ["O", "4e", 0.2096, 0.2009, 0.8665], ["O", "4e", 0.319, 0.5255, 0.7035], ["S", "4e", 0.0382, 0.1488, 0.9227]], "relaxed_in": "r²SCAN+rVV10", "starting_structure": "a measured one from the Crystallography Open Database"}, "ground_state": {"method": "r²SCAN+rVV10", "program": "our DFT code", "energy_above_hull_meV_per_atom": 178, "magnetic_order": "none"}, "notes_on_the_results": {"notes": ["The remaining notes are on the crystal's structure and ground state.", "Its volume ends 5% smaller than in the measured structure from which it began. The calculation leaves out thermal and zero-point expansion."]}, "run_times": {"this_property": ["Our DFT code, r²SCAN+rVV10 single point with Bader charges (74 atoms, 72 k-points): 68 s on 16 vCPUs (Intel Xeon)."]}}